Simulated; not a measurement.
{"formula": "K2NaAsCl6", "space_group": "R-3", "property": "band gap", "method": {"name": "HSE06, without phonons or spin–orbit coupling, but for the values that name the coupling", "program": "dft"}, "notes": ["Coordinates of k are in the reciprocal axes of the conventional cell."], "values": {"band_gap_eV": 4.17, "gap_type": "indirect", "valence_top_at": "zone-boundary point k = (0, 0, 1.5)", "conduction_bottom_at": "zone-boundary point k = (0.5, 0, 0.5)", "least_direct_gap_eV": 4.22, "least_direct_gap_at": "zone-boundary point k = (0, 0, 1.5)", "band_gap_with_spin_orbit_eV": 4.14}, "structure": {"cell": {"a": 7.314, "c": 17.018}, "sites": [["K", "6c", 0, 0, 0.2536], ["Na", "3a", 0, 0, 0], ["As", "3b", 0, 0, 0.5], ["Cl", "18f", 0.0211, 0.4359, 0.2497]], "relaxed_in": "r²SCAN+rVV10", "starting_structure": "a calculated one from the Alexandria database"}, "ground_state": {"method": "r²SCAN+rVV10", "program": "dft", "energy_above_hull_meV_per_atom": 22, "band_gap_eV": 3.56, "magnetic_order": "none"}, "notes_on_the_results": {"notes": ["The gap with spin–orbit coupling is HSE06's, less the 0.03 eV that the coupling takes from the gap in r²SCAN on this structure."], "on_the_method": {"known_error": "In our tests on ten ionic halides to which it gave 4 to 6 eV, HSE06 was 1.1 to 2.6 eV narrower than the measured band gap."}}, "run_times": {"this_property": ["HSE06 single point with band energies (10 atoms, 3×3×3 k-mesh, bands at 4 k-points): 21 s on 16 vCPUs (Intel Xeon).", "r²SCAN single point, 2 runs (10 atoms): 9 s (50 k-points) and 14 s (162 k-points) on 4 vCPUs (Intel Xeon).", "r²SCAN single point with band energies, 2 runs (10 atoms, 50 k-points): 13 s (bands at 40 k-points) and 13 s (bands at 26 k-points) on 4 vCPUs (Intel Xeon).", "r²SCAN+SOC single point with band energies (10 atoms, 50 k-points, with a search for the band edges over many further k-points): 13 s on 16 vCPUs (Intel Xeon).", "Together these used 12 vCPU-minutes.", "Of these, the runs added for a study of the band edges with spin–orbit coupling (methods run: r²SCAN, r²SCAN+SOC) used 6.7 vCPU-minutes.", "A calculation may also rest on runs that weren't added for it."]}}